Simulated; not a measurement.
{"formula": "BaGaGeH", "space_group": "P3m1", "property": "relaxed structure and formation energy", "method": {"name": "r²SCAN", "program": "dft", "known_error": "On compounds other than oxides and halides in our tests, it missed measured formation enthalpies by 0.06 eV per atom and volumes by 1.6% on average. Its competing phases and elements may have used any of our builds. Put on one zero, their energies agreed within 0.13 meV per atom in nine of ten, but about one magnetic run in fifty ended in another state."}, "notes": ["A learned potential took the relaxation's first steps, and DFT finished it. No distortion of lower symmetry was looked for, except any that an order of spins or orbitals brings, so the crystal may be unstable against one.", "The hull is built from a list of measured and predicted phases of these elements, in the same method. Most of those were relaxed by a learned potential and then loosely by DFT, which in a few left the potential's cell as it was.", "The formation energy leaves out zero-point energy, which matters with so much hydrogen.", "The formation energy is relative to bcc Ba, α-Ga, diamond Ge and H₂ molecules.", "Our list of phases has no other structure of this formula, so none was compared."], "caution": "Some of these results are doubtful; see the notes after them.", "structure": {"cell": {"a": 4.326, "c": 5.252}, "sites": [["Ba", "1a", 0, 0, 0], ["Ga", "1b", "1/3", "2/3", 0.4523], ["Ge", "1c", "2/3", "1/3", 0.5525], ["H", "1b", "1/3", "2/3", 0.1246]], "relaxed_in": "r²SCAN", "before_relaxation": {"source": "a calculated one from the Materials Project", "space_group": "P3m1", "cell": {"a": 4.378, "c": 5.27}, "sites": [["Ba", "1a", 0, 0, 0], ["Ga", "1b", "1/3", "2/3", 0.4495], ["Ge", "1c", "2/3", "1/3", 0.5537], ["H", "1b", "1/3", "2/3", 0.117]]}}, "values": {"formation_energy_eV_per_atom": -0.616, "energy_above_hull_meV_per_atom": 0, "cohesive_energy_eV_per_atom": 3.39, "band_gap_eV": 0.57, "gap_is_direct": true, "least_direct_gap_eV": 0.57, "density_g_per_cm3": 5.48, "volume_Å3_per_atom": 21.28, "magnetic_order": "none", "dimensions_of_bonding": 3, "is_polar": true, "nearest_neighbours_Å": {"Ga–H": 1.72, "Ga–Ge": 2.55, "Ba–H": 2.58}, "neighbours": {"Ba": "3 H at 2.58 Å, 3 Ge at 3.43 Å and 3 Ga at 3.45 Å [3 more Ge at 3.83 Å]", "Ga": "1 H at 1.72 Å, 3 Ge at 2.55 Å and 3 Ba at 3.45 Å", "Ge": "3 Ga at 2.55 Å and 3 Ba at 3.43 Å [3 more Ba at 3.83 Å]", "H": "1 Ga at 1.72 Å and 3 Ba at 2.58 Å [HGaBa₃ tetrahedron, angles 105 to 114°]"}, "lowest_mixture_of_other_formulas": [{"formula": "BaGa2H2", "space_group": "P-3m1", "share_of_atoms": 0.625, "formation_energy_eV_per_atom": -0.555, "structure_is_from": "the Materials Project"}, {"formula": "BaGe2", "space_group": "Pnma", "share_of_atoms": 0.375, "formation_energy_eV_per_atom": -0.631, "structure_is_from": "the Materials Project"}], "energy_above_that_mixture_meV_per_atom": -32}, "notes_on_the_results": {"notes": ["With a gap as narrow as this crystal's, r²SCAN can put the wrong valley lowest, as it does in Ge.", "Through its 3 H, Ba shares corners with 6 Ba (Ba–H–Ba 114°). That count leaves out Ga and Ge.", "The relaxed crystal is itself among the listed phases, one from the Materials Project, and the Materials Project or the COD lists a sample in its space group.", "No moments survive from a start with parallel spins.", "The band gap is direct, at A.", "At its size, the gap in r²SCAN is typically 20 to 40% too narrow, by our tests, and can be under half the real one."]}, "run_times": {"relaxation_and_ground_state": ["r²SCAN single point, 2 runs (4 atoms): 7 s (135 k-points, spin-polarised) and 8 s (525 k-points) on 4 vCPUs (AMD EPYC).", "r²SCAN relaxation (4 atoms, 288 k-points, 5 steps): 9 s on 4 vCPUs (AMD EPYC).", "r²SCAN single point with band energies, 2 runs (4 atoms, 288 k-points): 7 s (bands at 3 k-points) and 13 s (bands at 171 k-points) on 4 vCPUs (AMD EPYC).", "Together these used 2.9 vCPU-minutes."]}}